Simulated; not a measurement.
{"formula": "Y3VPd12", "space_group": "P4/mmm", "property": "orbital make-up of the electronic states", "method": {"name": "r²SCAN, with Löwdin's projections of the states", "program": "our DFT code", "known_error": "In our tests on 61 crystals, our DFT code and VASP agreed within 0.05 eV on a centre and 1 point on a share nine times in ten, but another choice of orbitals often changes a share by 10 to 60% of itself, and typically moves a centre by 0.1 eV, or by 0.3 for an early metal's d and 0.7 for a metal's p."}, "notes": ["Our DFT code projects the states on free atoms' orbitals, made orthogonal by Löwdin's method, and our own script averages over energy, so counts and shares are approximate.", "A shell's centre is the mean energy of the middle 80% of its filled states, over all its element's atoms, and its marks are the means around their 10% and 90% points. Its count includes its share of the bonds, so a formally empty shell has one too.", "Energies are from the Fermi level, and states are counted down to −12 eV, or −17 for Y 4d and V 3d. A shell may have gaps between its marks, so its centre is a mean and needn't be a level. Weight in a distant band can pull a mark far out, and the centre too.", "Densities of states are of both spins, and are converged to about 5%, except beside narrow peaks and in dips. Those at the Fermi level are averaged over about 0.1 eV, so beside a steep edge they take in its tail.", "The rest of the states lies in shells that aren't named, such as most elements' outer s, or in no orbital, as between the atoms. Most metals' empty p shells aren't projected on, so their neighbours' counts and shares take in part of that weight.", "The d shell of Y is wide enough to take in part of the neighbours' states, so its weight in the filled states and at the Fermi level can be too high.", "The remaining notes are on the crystal's structure and ground state.", "r²SCAN can give a metal moments that are too large, or that the real one lacks, and can choose the wrong order."], "structure": {"cell": {"a": 4.042, "c": 16.158}, "sites": [["Y", "1a", 0, 0, 0], ["Y", "2g", 0, 0, 0.2554], ["V", "1b", 0, 0, 0.5], ["Pd", "1c", 0.5, 0.5, 0], ["Pd", "1d", 0.5, 0.5, 0.5], ["Pd", "2h", 0.5, 0.5, 0.2583], ["Pd", "4i", 0, 0.5, 0.1288], ["Pd", "4i", 0, 0.5, 0.3878]], "relaxed_in": "r²SCAN", "starting_structure": "a calculated one from the Alexandria database"}, "values": {"filled_shells": {"Y 4d": {"electrons_per_atom": 2.0, "centre_eV": -2.86, "lower_mark_eV": -4.5, "upper_mark_eV": -0.6}, "V 3d": {"electrons_per_atom": 3.6, "centre_eV": -2.03, "lower_mark_eV": -4.5, "upper_mark_eV": -0.3}, "Pd 4d": {"electrons_per_atom": 9.3, "centre_eV": -2.75, "lower_mark_eV": -4.4, "upper_mark_eV": -1.0}}, "states_at_the_fermi_level_per_eV_per_atom": 0.38, "mean_states_per_eV_per_atom_in_ranges_from_the_fermi_level": {"−1.5 to 0 eV": 0.98, "−0.3 to 0 eV": 0.57, "0 to 0.3 eV": 0.37, "0 to 1.5 eV": 0.29}, "shares_at_the_fermi_level_percent": {"Pd 4d": 34, "V 3d": 27, "Y 4d": 14, "the rest": 26}, "states_at_the_fermi_level_per_eV_per_atom_of_its_element": {"Y 4d": 0.27, "V 3d": 1.61, "Pd 4d": 0.17}}, "ground_state": {"method": "r²SCAN", "program": "our DFT code", "energy_above_hull_meV_per_atom": 7, "magnetic_order": "antiferromagnetic"}, "notes_on_the_results": {"notes": ["Within 1.5 eV of the Fermi level the density of states, per eV and atom and averaged over about 0.1 eV, is highest (1.52) at the lower end of that range. Within 1.5 eV of the Fermi level it is lowest (0.12) at +1.10 eV."]}, "run_times": {"this_property": ["Our DFT code, r²SCAN single point with density of states (32 atoms, 108 k-points, 576-point k-mesh for the density of states, spin-polarised): 3.3 min on 16 vCPUs (AMD EPYC)."]}}